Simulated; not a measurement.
{"formula": "Rb2H2Se", "space_group": "C2/c", "property": "relaxed structure and formation energy", "method": {"name": "r²SCAN+rVV10", "program": "dft"}, "notes": ["A learned potential took the relaxation's first steps, and DFT finished it. No distortion of lower symmetry was looked for, except any that an order of spins or orbitals brings, so the crystal may be unstable against one.", "The hull is built from a list of measured and predicted phases of these elements, in the same method. Most of those were relaxed by a learned potential and then loosely by DFT, which in a few left the potential's cell as it was.", "The formation energy leaves out zero-point energy, which matters with so much hydrogen.", "The formation energy is relative to bcc Rb, H₂ molecules and trigonal Se.", "Our list of phases has no other structure of this formula, so none was compared.", "The gap in r²SCAN+rVV10 is typically 20 to 30% too narrow, by our tests."], "structure": {"cell": {"a": 9.917, "b": 5.6, "c": 9.742, "beta": 111.01}, "sites": [["Rb", "8f", 0.127, 0.2312, 0.1276], ["H", "8f", 0.2223, 0.2972, 0.482], ["Se", "4e", 0, 0.7254, 0.25]], "relaxed_in": "r²SCAN+rVV10", "before_relaxation": {"source": "a calculated one from the Alexandria database", "space_group": "C2/c", "cell": {"a": 10.025, "b": 5.666, "c": 9.933, "beta": 111.01}, "sites": [["Rb", "8f", 0.1262, 0.2352, 0.1261], ["H", "8f", 0.2231, 0.2963, 0.4795], ["Se", "4e", 0, 0.7275, 0.25]]}}, "values": {"formation_energy_eV_per_atom": -0.781, "energy_above_hull_meV_per_atom": 0, "cohesive_energy_eV_per_atom": 2.59, "band_gap_eV": 3.56, "gap_is_direct": false, "least_direct_gap_eV": 3.72, "density_g_per_cm3": 3.31, "volume_Å3_per_atom": 25.25, "magnetic_order": "none", "dimensions_of_bonding": 3, "is_polar": false, "nearest_neighbours_Å": {"H–H": 0.75, "Rb–H": 3.23, "Rb–Se": 3.43}, "neighbours": {"Rb": "4 H (1 at 3.23, 2 at 3.26 and 1 at 3.29 Å) and 4 Se at 3.43 to 3.48 Å [RbH₄Se₄ cube]", "H": "1 H at 0.75 Å and 4 Rb (1 at 3.23, 2 at 3.26 and 1 at 3.29 Å)", "Se": "8 Rb at 3.43 to 3.48 Å"}, "shortest_distances_of_other_pairs_Å": {"Rb–Rb": 3.84}, "lowest_mixture_of_other_formulas": [{"formula": "Rb2Se", "space_group": "Pnma", "share_of_atoms": 0.6, "formation_energy_eV_per_atom": -1.264, "structure_is_by_analogy": true}, {"formula": "H2", "space_group": "I4/mmm", "share_of_atoms": 0.4, "formation_energy_eV_per_atom": -0.004, "structure_is_from": "the Materials Project"}], "energy_above_that_mixture_meV_per_atom": -21}, "notes_on_the_results": {"notes": ["The Rb₂Se in the mixture lies 3 meV per atom below a measured form, which is in space group Fm-3m (COD 1535077).", "The relaxed crystal is itself among the listed phases, one from Alexandria.", "No moments survive from a start with parallel spins.", "The band gap is indirect, from a point near k = (0.78, 0.23, −0.24) to a point near k = (0.22, 0.22, 0.17). The least direct gap lies at a point near k = (0.32, 0.21, 0.1). Here k is in the reciprocal axes of the conventional cell."], "on_the_method": {"known_error": "On compounds with a large volume per atom in our tests, it missed measured formation enthalpies by 0.06 eV per atom and volumes by 1.7% on average. Its competing phases and elements may have used any of our builds. Put on one zero, their energies agreed within 0.13 meV per atom in nine of ten, but about one magnetic run in fifty ended in another state."}}, "run_times": {"relaxation_and_ground_state": ["The learned potential PET-MAD, first guess at the structure, which DFT may not use (10 atoms): 16 s on 4 vCPUs (Intel Xeon).", "r²SCAN+rVV10 single point (10 atoms, 32 k-points, spin-polarised): 11 s on 4 vCPUs (AMD EPYC).", "r²SCAN+rVV10 relaxation (10 atoms, 32 k-points, 7 steps): 17 s on 4 vCPUs (AMD EPYC).", "r²SCAN+rVV10 relaxation (10 atoms, 192 k-points, 2 steps): 7 s on 16 vCPUs (AMD EPYC).", "r²SCAN+rVV10 single point with band energies, 3 runs (10 atoms, 32 k-points): from 6 s (bands at 67 k-points) to 12 s (bands at 92 k-points) on 16 vCPUs (AMD EPYC), summing to 25 s.", "Together these used 11 vCPU-minutes."]}}